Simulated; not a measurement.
{"formula": "NbFeSb", "space_group": "F-43m", "property": "the elastic constants, and the bulk, shear and Young's moduli", "method": {"name": "small strains, starting from the crystal as relaxed in optB86b-vdW", "program": "VASP 6.6.1", "run_in": "optB86b-vdW", "as_run": ["VASP strained the relaxed crystal, in optB86b-vdW."], "in_general": "The cell is strained slightly along each independent direction, its atoms are relaxed, and the elastic constants are read from the stresses, in the ground state's own method and magnetic order. The moduli are Hill's means for a dense polycrystal at 0 K. They say how a perfect crystal gives at first, and nothing of when it yields or breaks. Our DFT code, VASP or ABINIT gives the forces and stresses, and our own scripts fit the constants to them. Outside our DFT code they also relax the atoms, and they correct VASP's stress for its cutoff."}, "notes": ["VASP strained the relaxed crystal, in optB86b-vdW."], "structure": {"cell": {"a": 5.922}, "sites": [["Nb", "4a", 0, 0, 0], ["Fe", "4c", 0.25, 0.25, 0.25], ["Sb", "4b", 0.5, 0.5, 0.5]], "relaxed_in": "optB86b-vdW", "starting_structure": "a calculated one from the Materials Project"}, "values": {"bulk_modulus_in_GPa": 175, "shear_modulus_in_GPa": 83, "Young's_modulus_in_GPa": 214}, "notes_on_the_results": {"notes": ["Elastic constants in GPa (atoms relaxed under strains of about 1%): C₁₁ = 325, C₁₂ = 99.3, C₄₄ = 67.0.", "A polycrystal, by Hill's mean: bulk modulus 175 GPa, shear modulus 82.8 GPa, Young's modulus 214 GPa, Poisson's ratio 0.30."]}, "run_times": {"this_calculation": ["The learned potential PET-OMat, finite-difference Hessian to precondition DFT's relaxation, 2 runs (3 atoms): 10 s each on 4 vCPUs (AMD EPYC).", "VASP, optB86b-vdW relaxation in a fixed cell for the elastic constants, 2 runs (3 atoms, 1,024 k-points, 3 steps): 2.3 to 2.4 min each on 16 vCPUs.", "Together these used 77 vCPU-minutes."]}}